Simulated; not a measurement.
{"formula": "Ag2SO4", "space_group": "Fddd", "property": "shifts of the vibrations at Γ with pressure", "method": {"name": "harmonic modes at Γ, from force constants by perturbation theory in r²SCAN, in cells with 2% less and more volume, with the shape and atoms relaxed", "program": "The DFT code, with our own scripts for the modes and their slopes", "known_error": "In our tests on 14 insulators without moments, half of 62 measured slopes, all under 10 cm⁻¹ per GPa, were met within 0.4, and nine in ten within 1.1."}, "notes": ["A Grüneisen parameter is −d ln ν/d ln V, and a slope is that times the frequency over the bulk modulus, both at zero pressure and 0 K.", "Under 50 cm⁻¹ neither a Grüneisen parameter nor a slope counts as a value, since a small error in the forces can change them much.", "In our tests, two codes' Grüneisen parameters differed by up to 0.15 for lines above 170 cm⁻¹, and mostly by up to 0.4 for those from 90 to 150, and none under 90 was compared. For a line near 90 cm⁻¹ that pressure softens fast, they were −5.9 and −4.4.", "Polar modes are taken at their transverse frequencies.", "The remaining notes are on the crystal's structure and ground state.", "r²SCAN puts Cu's and Ag's filled d levels too high, so such a compound's gap is typically 0.8 to 1.5 eV too narrow, and can close."], "caution": "The crystal's structure or ground state is in some doubt; see the notes after the results.", "structure": {"origin_choice": 2, "cell": {"a": 5.573, "b": 10.963, "c": 12.541}, "sites": [["Ag", "16f", 0.125, 0.4263, 0.125], ["S", "8a", 0.125, 0.125, 0.125], ["O", "32h", 0.0267, 0.2955, 0.4436]], "relaxed_in": "r²SCAN", "starting_structure": "a measured one from the Crystallography Open Database"}, "values": {"highest_mode_slope_cm-1_per_GPa": 5.9, "highest_mode_gruneisen_parameter": 0.35, "least_gruneisen_parameter_of_modes_from_50_cm-1": -3.9, "modes": [{"frequency_cm-1": 29, "symmetry": "B3u", "allowed_in": "infrared", "gruneisen_parameter": null, "slope_cm-1_per_GPa": null, "kinetic_energy_and_motion": "Ag 66%, O 29%"}, {"frequency_cm-1": 33, "symmetry": "B3g", "allowed_in": "Raman", "gruneisen_parameter": null, "slope_cm-1_per_GPa": null, "kinetic_energy_and_motion": "Ag 94%"}, {"frequency_cm-1": 40, "symmetry": "B1g", "allowed_in": "Raman", "gruneisen_parameter": null, "slope_cm-1_per_GPa": null, "kinetic_energy_and_motion": "O 77%, Ag 22%; turns SO₄ groups"}, {"frequency_cm-1": 49, "symmetry": "B2g", "allowed_in": "Raman", "gruneisen_parameter": null, "slope_cm-1_per_GPa": null, "kinetic_energy_and_motion": "Ag 89%"}, {"frequency_cm-1": 54, "symmetry": "B1g", "allowed_in": "Raman", "gruneisen_parameter": -3.9, "slope_cm-1_per_GPa": -3.2, "kinetic_energy_and_motion": "Ag 58%, O 34%"}, {"frequency_cm-1": 66, "symmetry": "Au", "allowed_in": "neither Raman nor infrared", "gruneisen_parameter": 4.1, "slope_cm-1_per_GPa": 4.2, "kinetic_energy_and_motion": "Ag 100%"}, {"frequency_cm-1": 67, "symmetry": "Ag", "allowed_in": "Raman", "gruneisen_parameter": 4.1, "slope_cm-1_per_GPa": 4.3, "kinetic_energy_and_motion": "Ag 100%"}, {"frequency_cm-1": 70, "symmetry": "B3g", "allowed_in": "Raman", "gruneisen_parameter": 0.2, "slope_cm-1_per_GPa": 0.2, "kinetic_energy_and_motion": "Ag 74%, O 19%"}, {"frequency_cm-1": 83, "symmetry": "B1u", "allowed_in": "infrared", "gruneisen_parameter": -1.4, "slope_cm-1_per_GPa": -1.8, "kinetic_energy_and_motion": "O 96%; turns SO₄ groups"}, {"frequency_cm-1": 92, "symmetry": "B2u", "allowed_in": "infrared", "gruneisen_parameter": 2.7, "slope_cm-1_per_GPa": 3.9, "kinetic_energy_and_motion": "O 58%, Ag 26%, S 16%; shifts SO₄ groups"}, {"frequency_cm-1": 94, "symmetry": "B1u", "allowed_in": "infrared", "gruneisen_parameter": 3.9, "slope_cm-1_per_GPa": 5.6, "kinetic_energy_and_motion": "Ag 99%"}, {"frequency_cm-1": 103, "symmetry": "B1g", "allowed_in": "Raman", "gruneisen_parameter": 3.6, "slope_cm-1_per_GPa": 5.7, "kinetic_energy_and_motion": "Ag 96%"}, {"frequency_cm-1": 107, "symmetry": "B2g", "allowed_in": "Raman", "gruneisen_parameter": 1.3, "slope_cm-1_per_GPa": 2.2, "kinetic_energy_and_motion": "O 90%; turns SO₄ groups"}, {"frequency_cm-1": 110, "symmetry": "B3u", "allowed_in": "infrared", "gruneisen_parameter": 3.1, "slope_cm-1_per_GPa": 5.3, "kinetic_energy_and_motion": "Ag 44%, O 41%"}, {"frequency_cm-1": 156, "symmetry": "B3g", "allowed_in": "Raman", "gruneisen_parameter": 3.7, "slope_cm-1_per_GPa": 9.0, "kinetic_energy_and_motion": "O 56%, S 24%, Ag 19%; shifts SO₄ groups"}, {"frequency_cm-1": 167, "symmetry": "B2g", "allowed_in": "Raman", "gruneisen_parameter": 3.9, "slope_cm-1_per_GPa": 10.2, "kinetic_energy_and_motion": "O 72%, S 19%; shifts SO₄ groups"}, {"frequency_cm-1": 198, "symmetry": "B3u", "allowed_in": "infrared", "gruneisen_parameter": 1.5, "slope_cm-1_per_GPa": 4.6, "kinetic_energy_and_motion": "O 79%, Ag 20%; turns SO₄ groups"}, {"frequency_cm-1": 201, "symmetry": "B1u", "allowed_in": "infrared", "gruneisen_parameter": 0.61, "slope_cm-1_per_GPa": 1.9, "kinetic_energy_and_motion": "O 49%, Ag 29%, S 23%; shifts SO₄ groups"}, {"frequency_cm-1": 203, "symmetry": "B2u", "allowed_in": "infrared", "gruneisen_parameter": 2.91, "slope_cm-1_per_GPa": 9.2, "kinetic_energy_and_motion": "O 91%; turns SO₄ groups"}, {"frequency_cm-1": 221, "symmetry": "B1g", "allowed_in": "Raman", "gruneisen_parameter": 0.93, "slope_cm-1_per_GPa": 3.2, "kinetic_energy_and_motion": "O 50%, S 26%, Ag 23%; shifts SO₄ groups"}, {"frequency_cm-1": 222, "symmetry": "B3g", "allowed_in": "Raman", "gruneisen_parameter": 1.07, "slope_cm-1_per_GPa": 3.7, "kinetic_energy_and_motion": "O 88%; turns SO₄ groups"}, {"frequency_cm-1": 405, "symmetry": "Ag", "allowed_in": "Raman", "gruneisen_parameter": 0.14, "slope_cm-1_per_GPa": 0.9, "kinetic_energy_and_motion": "O 100%; bends SO₄ groups"}, {"frequency_cm-1": 410, "symmetry": "Au", "allowed_in": "neither Raman nor infrared", "gruneisen_parameter": 0.21, "slope_cm-1_per_GPa": 1.3, "kinetic_energy_and_motion": "O 100%; bends SO₄ groups"}, {"frequency_cm-1": 456, "symmetry": "Ag", "allowed_in": "Raman", "gruneisen_parameter": 0.4, "slope_cm-1_per_GPa": 2.8, "kinetic_energy_and_motion": "O 100%; bends SO₄ groups"}, {"frequency_cm-1": 497, "symmetry": "Au", "allowed_in": "neither Raman nor infrared", "gruneisen_parameter": 0.5, "slope_cm-1_per_GPa": 3.9, "kinetic_energy_and_motion": "O 100%; bends SO₄ groups"}, {"frequency_cm-1": 571, "symmetry": "B3u", "allowed_in": "infrared", "gruneisen_parameter": 0.03, "slope_cm-1_per_GPa": 0.3, "kinetic_energy_and_motion": "O 75%, S 24%; bends SO₄ groups"}, {"frequency_cm-1": 572, "symmetry": "B3g", "allowed_in": "Raman", "gruneisen_parameter": 0.03, "slope_cm-1_per_GPa": 0.3, "kinetic_energy_and_motion": "O 74%, S 26%; bends SO₄ groups"}, {"frequency_cm-1": 593, "symmetry": "B2u", "allowed_in": "infrared", "gruneisen_parameter": -0.02, "slope_cm-1_per_GPa": -0.2, "kinetic_energy_and_motion": "O 75%, S 25%; bends SO₄ groups"}, {"frequency_cm-1": 595, "symmetry": "B1u", "allowed_in": "infrared", "gruneisen_parameter": 0.26, "slope_cm-1_per_GPa": 2.4, "kinetic_energy_and_motion": "O 79%, S 21%; bends SO₄ groups"}, {"frequency_cm-1": 604, "symmetry": "B2g", "allowed_in": "Raman", "gruneisen_parameter": 0.01, "slope_cm-1_per_GPa": 0.1, "kinetic_energy_and_motion": "O 76%, S 24%; bends SO₄ groups"}, {"frequency_cm-1": 606, "symmetry": "B1g", "allowed_in": "Raman", "gruneisen_parameter": 0.32, "slope_cm-1_per_GPa": 3.0, "kinetic_energy_and_motion": "O 81%, S 19%; bends SO₄ groups"}, {"frequency_cm-1": 952, "symmetry": "Au", "allowed_in": "neither Raman nor infrared", "gruneisen_parameter": 0.24, "slope_cm-1_per_GPa": 3.5, "kinetic_energy_and_motion": "O 100%; stretches S–O symmetrically"}, {"frequency_cm-1": 962, "symmetry": "Ag", "allowed_in": "Raman", "gruneisen_parameter": 0.28, "slope_cm-1_per_GPa": 4.1, "kinetic_energy_and_motion": "O 100%; stretches S–O symmetrically"}, {"frequency_cm-1": 1033, "symmetry": "B3g", "allowed_in": "Raman", "gruneisen_parameter": 0.3, "slope_cm-1_per_GPa": 4.8, "kinetic_energy_and_motion": "O 57%, S 43%; stretches S–O antisymmetrically"}, {"frequency_cm-1": 1039, "symmetry": "B2u", "allowed_in": "infrared", "gruneisen_parameter": 0.29, "slope_cm-1_per_GPa": 4.7, "kinetic_energy_and_motion": "O 55%, S 45%; stretches S–O antisymmetrically"}, {"frequency_cm-1": 1045, "symmetry": "B1u", "allowed_in": "infrared", "gruneisen_parameter": 0.31, "slope_cm-1_per_GPa": 5.0, "kinetic_energy_and_motion": "O 55%, S 45%; stretches S–O antisymmetrically"}, {"frequency_cm-1": 1046, "symmetry": "B3u", "allowed_in": "infrared", "gruneisen_parameter": 0.26, "slope_cm-1_per_GPa": 4.2, "kinetic_energy_and_motion": "O 55%, S 45%; stretches S–O antisymmetrically"}, {"frequency_cm-1": 1074, "symmetry": "B2g", "allowed_in": "Raman", "gruneisen_parameter": 0.31, "slope_cm-1_per_GPa": 5.1, "kinetic_energy_and_motion": "O 56%, S 44%; stretches S–O antisymmetrically"}, {"frequency_cm-1": 1082, "symmetry": "B1g", "allowed_in": "Raman", "gruneisen_parameter": 0.35, "slope_cm-1_per_GPa": 5.9, "kinetic_energy_and_motion": "O 55%, S 45%; stretches S–O antisymmetrically"}], "bulk_modulus_GPa": 64, "percent_change_of_axes_for_1_percent_of_volume": {"a": 0.4, "b": 0.65, "c": -0.05}}, "ground_state": {"method": "r²SCAN", "program": "dft", "energy_above_hull_meV_per_atom": 0, "magnetic_order": "none"}, "notes_on_the_results": {"notes": ["A separate calculation of its harmonic spectrum, by frozen waves, found no imaginary mode at its own wavevectors.", "The remaining notes are on the crystal's structure and ground state.", "Its cell's b ends 7% longer than in the measured structure from which it began, which is beyond the usual error."]}, "run_times": {"this_property": ["r²SCAN relaxation in a fixed cell, 8 runs (14 atoms, 240 k-points): from 8 s (1 step) to 16 s (4 steps) on 16 vCPUs, summing to 87 s.", "r²SCAN DFPT Γ-point phonons with their ground state, 3 runs (14 atoms, 96 k-points): 31 to 34 s each on 16 vCPUs, summing to 97 s.", "Together these used 49 vCPU-minutes."]}}